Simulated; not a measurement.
{"conductor": "Ta (bcc)", "boundary": "Σ3 (11-1)/(-1-15)[1-10] asymmetric tilt boundary", "disorientation_deg": 60.0, "series": ["The resistance of grain boundaries in Ta (bcc): the misorientation of the (111) twin, on other planes through [1-10]", "The resistance of the Σ3 (11-1)/(-1-15)[1-10] asymmetric tilt boundary in cubic conductors"], "method": "Landauer transmission at zero bias between two semi-infinite perfect crystals, from plane-wave PAW DFT in our DFT code, in r²SCAN, PBEsol, LAK (the meta-GGA of Lebeda, Aschebrock and Kümmel) and PBEsol+SOC (with spin–orbit coupling), all on one structure. The junction's potential comes from a slab of 158 atoms, with about 15 Å or more of each crystal, k-points that span 38 Å or more, a Gaussian smearing of 0.1 eV and no search for lower electronic states. Each crystal's potential comes from a bulk run of its own. The plane waves fade out smoothly around 330 eV in r²SCAN, 300 eV in PBEsol, 570 eV in LAK and 300 eV in PBEsol+SOC. The conductance per area, G, is averaged over the electrons' energies at 300 K, with the atoms at rest, and is summed over 232 inequivalent k-points in r²SCAN, which the program refined. With G₁ and G₂ the perfect crystals' ballistic conductances, the specific resistance is 1/G − (1/G₁ + 1/G₂)/2, a formula that takes the arriving electrons' directions to be randomised. 1 fΩ m² is 10⁻¹⁵ Ω m². In r²SCAN, PBEsol, LAK and PBEsol+SOC we left out the program's second self-consistent run, at 300 K and on refined k-points.", "structure_found_by": "The clean boundary is flat, ordered and at 0 K. 968 trials on interatomic potentials, ranked by the learned potential PET-MAD, proposed its forms. r²SCAN relaxed the best in a periodic bicrystal, whose boundaries are about 14 Å apart, and this is the lowest that ended soundly, or the simplest that ties with it. It was then set between two perfect crystals at r²SCAN's lattice, which were held at the offset of that bicrystal's grains, and r²SCAN relaxed the 20 Å between them again, in a slab with about 7 Å or more of each.", "tests": "On 15 ordered grain boundaries in 11 conductors, 25 Å of each crystal in the slab changed the resistance by at most 0.5%. Relaxing a region about 10 Å thicker around each of those boundaries changed its resistance by at most 2%. As a second code, SIESTA with TBtrans repeated 200 of our smaller ordered boundaries in PBEsol, on the same structures and by the same formula. Of those, 95 had a guest, and 183 were drawn at random. It gave no result on 2 more. Our DFT code's whole resistance differed from SIESTA's by a median 1.3%, and by at most 20%.", "lab_check": "This method missed its lab check. As a share of what measured polycrystals show for each boundary crossed, which is itself uncertain by up to twofold, the median resistance of clean coincidence boundaries was about 90% in Al, 20% in Cu and 20% in Ni. Against less certain measurements it was about 50% in Au and 80% in Mo. Aluminium's coherent twin resisted 9 times as much as in its one measurement, in each of two programs. Earlier studies by this method missed too, as real boundaries in bulk metals resisted more than the calculated ones.", "doubts": ["Some of these results are doubtful; see the notes after them."], "results": {"r²SCAN": {"specific_resistance_fOhm_m2": 0.476, "conductance_per_fOhm_m2": 0.9506, "perfect_crystal's_ballistic_conductance_per_fOhm_m2": {"lower grain": 1.71, "upper grain": 1.77}, "percent_of_channels_reflected": {"lower grain": 44.5, "upper grain": 46.1}, "percent_that_must_reflect_for_want_of_a_channel_at_the_same_wavevector_of_this_cell": {"lower grain": 10.0, "upper grain": 12.0}, "program's_estimate_of_the_k_sum's_error_in_the_conductance_percent": 0.6}, "PBEsol": {"specific_resistance_fOhm_m2": 0.461, "conductance_per_fOhm_m2": 0.9797, "perfect_crystal's_ballistic_conductance_per_fOhm_m2": {"lower grain": 1.76, "upper grain": 1.81}, "percent_of_channels_reflected": {"lower grain": 44.4, "upper grain": 45.9}, "percent_that_must_reflect_for_want_of_a_channel_at_the_same_wavevector_of_this_cell": {"lower grain": 9.0, "upper grain": 12.0}, "program's_estimate_of_the_k_sum's_error_in_the_conductance_percent": 0.7}, "LAK": {"specific_resistance_fOhm_m2": 0.502, "conductance_per_fOhm_m2": 0.904, "perfect_crystal's_ballistic_conductance_per_fOhm_m2": {"lower grain": 1.63, "upper grain": 1.68}, "percent_of_channels_reflected": {"lower grain": 44.5, "upper grain": 46.2}, "percent_that_must_reflect_for_want_of_a_channel_at_the_same_wavevector_of_this_cell": {"lower grain": 10.0, "upper grain": 13.0}, "program's_estimate_of_the_k_sum's_error_in_the_conductance_percent": 0.7}, "PBEsol+SOC": {"specific_resistance_fOhm_m2": 0.47, "conductance_per_fOhm_m2": 0.9685, "perfect_crystal's_ballistic_conductance_per_fOhm_m2": {"lower grain": 1.75, "upper grain": 1.8}, "percent_of_channels_reflected": {"lower grain": 44.7, "upper grain": 46.3}, "percent_that_must_reflect_for_want_of_a_channel_at_the_same_wavevector_of_this_cell": {"lower grain": 9.0, "upper grain": 12.0}, "program's_estimate_of_the_k_sum's_error_in_the_conductance_percent": 0.8}}, "range_across_methods_as_percent_of_their_mean": 8.5, "resistivity_that_one_such_boundary_across_a_line_every_10_nm_would_add_uOhm_cm": {"r²SCAN": 4.76, "PBEsol": 4.61, "LAK": 5.02, "PBEsol+SOC": 4.7}, "copper_calculated_likewise": {"boundary": "Σ5 (210)[001] symmetric tilt boundary", "specific_resistance_fOhm_m2": {"r²SCAN": 0.142, "PBEsol": 0.14, "LAK": 0.146}, "this_boundary's_over_that": {"r²SCAN": 3.4, "PBEsol": 3.3, "LAK": 3.4}}, "the_boundary": {"about": "In r²SCAN, for the clean boundary in the periodic bicrystal. A bond joins atoms within 3.99 Å. An atom is disturbed if its neighbours lie, as a root mean square, over a tenth of the shortest bond from their places in either grain.", "lattice_constants_A": [3.305, 3.305, 3.305], "energy_J_m2": 0.59, "excess_volume_A3_per_A2": 0.05, "repeat's_area_A2": 56.8, "the_boundary's_plane_is": "no mirror or glide plane", "disturbed_atoms_per_nm2": 21.1, "net_bonds_missing_per_nm2": 0.0, "shortest_distances_A": {"bicrystal": {"Ta–Ta": 2.58}, "bulk": {"Ta–Ta": 2.86}}}, "its_electrons": {"method": "r²SCAN", "percent_reflected_at_0.15_eV_below_the_Fermi_level_at_it_and_0.15_eV_above": [46, 45, 46], "least_and_most_Bader_charge_e": {"between_the_crystals": {"Ta": [-0.31, 0.14]}, "in_the_lower_crystal": {"Ta": 0.0}}}, "structure": {"repeat_in_the_plane_A": [[4.6737, 0.0, 0.0], [2.3369, 12.1427, 0.0]], "lower_crystal": {"fills_the_heights_below_A": 3.404, "vectors_A": [[-4.6737, 0.0, 0.0], [2.3369, -4.0476, 0.0], [-2.3369, 1.3492, 0.954]], "atoms_A": [["Ta", 5.842, 6.071, 6.743]]}, "atoms_between_A": [["Ta", 3.505, 2.02, 3.868], ["Ta", 3.505, 10.114, 3.876], ["Ta", 1.168, 6.075, 3.867], ["Ta", 1.168, 3.369, 4.822], ["Ta", 5.842, 11.462, 4.833], ["Ta", 3.505, 7.422, 4.838], ["Ta", 3.505, 4.724, 5.794], ["Ta", 1.168, 0.663, 5.788], ["Ta", 5.842, 8.768, 5.809], ["Ta", 3.505, 2.012, 6.734], ["Ta", 1.168, 6.08, 6.748], ["Ta", 3.505, 10.114, 6.755], ["Ta", 1.168, 3.375, 7.668], ["Ta", 3.505, 7.436, 7.706], ["Ta", 5.842, 11.446, 7.709], ["Ta", 3.505, 4.74, 8.633], ["Ta", 1.168, 0.663, 8.63], ["Ta", 5.842, 8.763, 8.693], ["Ta", 3.505, 2.02, 9.572], ["Ta", 1.168, 6.08, 9.602], ["Ta", 3.505, 10.109, 9.636], ["Ta", 1.168, 3.361, 10.457], ["Ta", 5.842, 11.455, 10.583], ["Ta", 3.505, 7.424, 10.598], ["Ta", 1.168, 0.639, 11.45], ["Ta", 3.505, 4.705, 11.5], ["Ta", 5.842, 8.761, 11.574], ["Ta", 3.505, 2.0, 12.423], ["Ta", 5.842, 6.13, 12.446], ["Ta", 3.505, 10.026, 12.526], ["Ta", 1.168, 3.611, 13.202], ["Ta", 5.842, 11.486, 13.451], ["Ta", 3.505, 7.193, 13.579], ["Ta", 1.168, 1.225, 14.191], ["Ta", 5.842, 8.806, 14.425], ["Ta", 3.505, 4.117, 14.626], ["Ta", 3.505, 10.919, 15.185], ["Ta", 5.842, 6.126, 15.335], ["Ta", 3.505, 1.218, 15.716], ["Ta", 3.505, 8.364, 16.112], ["Ta", 1.168, 3.466, 16.275], ["Ta", 5.842, 10.642, 16.699], ["Ta", 3.505, 5.716, 16.941], ["Ta", 1.168, 0.78, 17.284], ["Ta", 5.842, 7.948, 17.624], ["Ta", 3.505, 3.031, 17.874], ["Ta", 3.505, 10.195, 18.28], ["Ta", 1.168, 5.251, 18.516], ["Ta", 3.505, 0.324, 18.88], ["Ta", 3.505, 7.484, 19.208], ["Ta", 1.168, 2.574, 19.48], ["Ta", 5.842, 9.74, 19.857], ["Ta", 3.505, 4.79, 20.144], ["Ta", 3.505, 12.016, 20.463], ["Ta", 5.842, 7.017, 20.782], ["Ta", 3.505, 2.105, 21.103], ["Ta", 3.505, 9.302, 21.434], ["Ta", 1.168, 4.33, 21.74], ["Ta", 5.842, 11.555, 22.06], ["Ta", 3.505, 6.597, 22.374], ["Ta", 1.168, 1.645, 22.7], ["Ta", 5.842, 8.85, 23.014], ["Ta", 3.505, 3.903, 23.328]], "upper_crystal": {"fills_the_heights_above_A": 23.489, "vectors_A": [[4.6737, 0.0, 0.0], [2.3369, 12.1427, 0.0], [-2.3369, -4.947, 0.318]], "atoms_A": [["Ta", 1.168, -0.148, 20.468]]}}, "notes_on_the_results": {"doubts": ["In the transmission's longer slab r²SCAN leaves a force of 0.11 eV/Å on a relaxed atom."]}, "run_times": ["r²SCAN relaxation between two leads, in our DFT code (106 atoms): 21 s on one H100.", "r²SCAN transmission in our DFT code (158 atoms): 183 s on one H100.", "PBEsol transmission in our DFT code (158 atoms): 4,295 s on 32 vCPUs (Intel Xeon).", "LAK transmission in our DFT code (158 atoms): 168 s on one H100.", "PBEsol+SOC transmission in our DFT code (158 atoms): 1,470 s on one H100."]}